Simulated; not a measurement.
{"formula": "Hf3NbRu4", "space_group": "Pmmm", "property": "electric field gradients and quadrupole couplings", "method": {"name": "r²SCAN", "program": "dft", "known_error": "In our tests on 74 crystals, 83 quadrupole couplings of various elements lay typically 10% from the measured ones, and within 25% four times in five, though small ones can be far off."}, "notes": ["The gradients are for atoms at rest. Vzz is the tensor's principal value of largest size. A coupling is the size of eQVzz/h, for the isotope's tabulated quadrupole moment Q (Stone, IAEA, INDC(NDS)-0833, 2021). A site's number counts its element's sites in the structure's order.", "Spin–orbit coupling is left out, which can move the gradients at and beside Hf. In our tests it moved some heavy elements' by next to nothing, and Bi's in Bi₂Se₃ by over half."], "caution": "Some of these results are doubtful; see the notes after them.", "structure": {"cell": {"a": 3.21, "b": 4.544, "c": 9.079}, "sites": [["Hf", "1a", 0, 0, 0], ["Hf", "2r", 0, 0.5, 0.2524], ["Nb", "1c", 0, 0, 0.5], ["Ru", "1f", 0.5, 0.5, 0], ["Ru", "1h", 0.5, 0.5, 0.5], ["Ru", "2s", 0.5, 0, 0.254]], "relaxed_in": "r²SCAN", "starting_structure": "a calculated one from the Alexandria database"}, "values": {"sites": {"Hf1": {"Vzz_1e21_V_per_m2": 1.88, "asymmetry": 0.99, "isotope": "177Hf", "quadrupole_coupling_size_MHz": 153, "highest_NQR_line_MHz": 29.4}, "Hf2": {"Vzz_1e21_V_per_m2": 0.98, "asymmetry": 0.09, "isotope": "177Hf", "quadrupole_coupling_size_MHz": 79.9, "highest_NQR_line_MHz": 17.1}, "Nb": {"Vzz_1e21_V_per_m2": 0.69, "asymmetry": 0.02, "Vzz_axis": "along b", "isotope": "93Nb", "quadrupole_coupling_size_MHz": 5.32, "highest_NQR_line_MHz": 0.886}, "Ru1": {"Vzz_1e21_V_per_m2": -1.82, "asymmetry": 0.08, "isotope": "101Ru", "quadrupole_coupling_size_MHz": 20.2, "highest_NQR_line_MHz": 6.06}, "Ru2": {"Vzz_1e21_V_per_m2": -2.03, "asymmetry": 0.09, "isotope": "101Ru", "quadrupole_coupling_size_MHz": 22.6, "highest_NQR_line_MHz": 6.77}, "Ru3": {"Vzz_1e21_V_per_m2": -0.37, "asymmetry": 0.88, "isotope": "101Ru", "quadrupole_coupling_size_MHz": 4.06, "highest_NQR_line_MHz": 1.1}}}, "ground_state": {"method": "r²SCAN", "program": "dft", "energy_above_hull_meV_per_atom": 28, "magnetic_order": "none"}, "notes_on_the_results": {"notes": ["By Löwdin's projections, Nb's d orbitals hold 4.09 electrons, and dxy + dx²−y² − (dxz + dyz)/2 − dz² is 0.00, with z along the axis of Vzz. These counts move charge from anions to cations, so they compare only between sites with like neighbours, and to about 0.03 electron. A positive imbalance makes Vzz more positive, but uneven p orbitals, which aren't counted, often outweigh it.", "At Hf1, Hf2, Ru1, Ru2 and Ru3, a coarser mesh of k-points may change the gradient by up to a quarter, or by 0.04 × 10²¹ V/m² where it is small.", "Where the asymmetry is near 1, Vzz's sign and axis say little."]}, "run_times": {"this_property": ["r²SCAN single point with electric field gradients, 2 runs (8 atoms): 23 s (1,400 k-points) and 31 s (2,964 k-points) on 16 vCPUs (AMD EPYC).", "r²SCAN single point (8 atoms, 640 k-points): 47 s on 4 vCPUs (AMD EPYC).", "Together these used 18 vCPU-minutes."]}}